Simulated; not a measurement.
{"formula": "Li3ScTi2S6", "space_group": "P-1", "property": "Bader charges", "method": {"name": "r²SCAN, with Bader's analysis of the density", "program": "our DFT code", "known_error": "In our tests on over 100 crystals, our DFT code's and VASP's mean charges of an element differed by 0.01 e in the median, and by about 0.3 e at most, in perchlorates, where our DFT code's match a calculation with all the electrons."}, "notes": ["A Bader charge is not an oxidation state: in a salt it's usually smaller, and in an alloy it also counts how the atoms share the space.", "Our own script averages the atoms' charges, and gives any maximum of the density on a bond between two like atoms of a non-metal or metalloid to those atoms.", "The remaining notes are on the crystal's structure and ground state.", "r²SCAN can choose the wrong magnetic order, or give one to a crystal that really has none."], "caution": "The crystal's structure or ground state is in some doubt; see the notes after the results.", "structure": {"cell": {"a": 6.205, "b": 7.346, "c": 9.584, "alpha": 76.85, "beta": 77.69, "gamma": 73.85}, "sites": [["Li", "2i", 0.2395, 0.4172, 0.0852], ["Li", "2i", 0.2428, 0.7501, 0.7503], ["Li", "2i", 0.2494, 0.0868, 0.4161], ["Sc", "2i", 0.238, 0.2485, 0.7496], ["Ti", "2i", 0.2621, 0.5909, 0.412], ["Ti", "2i", 0.262, 0.913, 0.09], ["S", "2i", 0.0003, 0.4249, 0.3435], ["S", "2i", 0.0007, 0.7657, 0.0014], ["S", "2i", 0.0126, 0.9121, 0.3309], ["S", "2i", 0.4949, 0.5909, 0.1701], ["S", "2i", 0.4991, 0.2605, 0.5004], ["S", "2i", 0.499, 0.9203, 0.8404]], "relaxed_in": "r²SCAN", "starting_structure": "a calculated one from the Alexandria database"}, "values": {"mean_charges_e": {"Li": 0.9, "Sc": 1.84, "Ti": 1.74, "S": -1.34}, "mean_basin_volumes_Å3": {"Li": 3.6, "Sc": 9.8, "Ti": 9.7, "S": 27.0}}, "ground_state": {"method": "r²SCAN", "program": "our DFT code", "energy_above_hull_meV_per_atom": 21, "magnetic_order": "antiferromagnetic", "kind_of_order_is_decided_in_this_method": false}, "notes_on_the_results": {"notes": ["The remaining notes are on the crystal's structure and ground state.", "The crystal's relaxation began in space group C2/m with 12 atoms in the primitive cell, and didn't keep that symmetry.", "The magnetic order is undecided, since the lowest states are too close to rank with confidence.", "The pattern of the opposed spins is in doubt, since the order that was lowest in rougher runs seems to lack a change of structure by which the ground state gained.", "Against the structure on which the magnetic orders were first compared, the lowest one's relaxation shifts atoms by up to 0.14 Å.", "Calculated moments can open a gap as narrow as this crystal's in one that is really a metal, as r²SCAN's do in TaSe₂, though a real gap may also be wider."]}, "run_times": {"this_property": ["Our DFT code, r²SCAN single point with Bader charges (48 atoms, 128 k-points, spin-polarised): 6.2 min on 16 vCPUs (Intel Xeon)."]}}